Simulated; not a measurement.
{"formula": "C14H13BClF2N3O", "space_group": "P-1", "property": "Bader charges", "method": {"name": "r²SCAN+rVV10, with Bader's analysis of the density", "program": "our DFT code", "known_error": "In our tests on over 100 crystals, our DFT code's and VASP's mean charges of an element differed by 0.01 e in the median, and by about 0.3 e at most, in perchlorates, where our DFT code's match a calculation with all the electrons."}, "notes": ["Sites are numbered by element in the order of the structure's list, and are given only where an element's atoms differ by 0.05 e or more.", "A Bader charge is not an oxidation state: in a salt it's usually smaller, and in an alloy it also counts how the atoms share the space.", "Our own script averages the atoms' charges, and gives any maximum of the density on a bond between two like atoms of a non-metal or metalloid to those atoms."], "caution": "The crystal's structure or ground state is in some doubt; see the notes after the results.", "values": {"mean_charges_e": {"C": 0.29, "H": 0.07, "B": 2.45, "O": -1.36, "N": -1.36, "Cl": -0.21, "F": -0.86}, "charges_of_unlike_sites_e": {"C1": 0.43, "C2": 0.03, "C3": 0.5, "C4": 0.01, "C5": -0.04, "C6": -0.03, "C7": 0.61, "C8": 0.34, "C9": 1.19, "C10": 0.62, "C11": 0.08, "C12": 0.35, "C13": -0.03, "C14": -0.04, "H1": 0.08, "H2": 0.03, "H3": 0.11, "H4": 0.08, "H5": 0.07, "H6": 0.03, "H7": 0.05, "H8": 0.15, "H9": 0.04, "H10": 0.14, "H11": 0.03, "H12": 0.05, "H13": 0.06, "N1": -1.27, "N2": -1.27, "N3": -1.53}, "mean_basin_volumes_Å3": {"C": 9.4, "H": 6.1, "B": 1.1, "O": 15.0, "N": 13.0, "Cl": 28.4, "F": 15.8}}, "structure": {"cell": {"a": 6.427, "b": 9.71, "c": 10.654, "alpha": 86.55, "beta": 80.08, "gamma": 88.62}, "sites": [["C", "2i", 0.0588, 0.2441, 0.4687], ["C", "2i", 0.0742, 0.342, 0.5574], ["C", "2i", 0.0797, 0.3339, 0.0657], ["C", "2i", 0.0839, 0.5319, 0.2511], ["C", "2i", 0.1016, 0.5388, 0.757], ["C", "2i", 0.1047, 0.6354, 0.8458], ["C", "2i", 0.0916, 0.6315, 0.3451], ["C", "2i", 0.1143, 0.8319, 0.0302], ["C", "2i", 0.147, 0.9147, 0.6132], ["C", "2i", 0.1922, 0.1085, 0.2938], ["C", "2i", 0.2289, 0.2054, 0.3748], ["C", "2i", 0.2615, 0.2203, 0.879], ["C", "2i", 0.2674, 0.4028, 0.0759], ["C", "2i", 0.2681, 0.498, 0.1661], ["H", "2i", 0.0832, 0.8995, 0.1089], ["H", "2i", 0.1658, 0.894, 0.9415], ["H", "2i", 0.2218, 0.3953, 0.5482], ["H", "2i", 0.2465, 0.5187, 0.6919], ["H", "2i", 0.2245, 0.1461, 0.8139], ["H", "2i", 0.2429, 0.7606, 0.0469], ["H", "2i", 0.2513, 0.6868, 0.8488], ["H", "2i", 0.3005, 0.9618, 0.6054], ["H", "2i", 0.3082, 0.3162, 0.8232], ["H", "2i", 0.3805, 0.2531, 0.3687], ["H", "2i", 0.3962, 0.181, 0.9211], ["H", "2i", 0.4134, 0.379, 0.0135], ["H", "2i", 0.4144, 0.547, 0.1741], ["B", "2i", 0.3329, 0.7581, 0.4438], ["O", "2i", 0.2713, 0.6999, 0.3332], ["N", "2i", 0.0073, 0.0447, 0.2984], ["N", "2i", 0.077, 0.2416, 0.9758], ["N", "2i", 0.1315, 0.8186, 0.5301], ["Cl", "2i", 0.3959, 0.0625, 0.1748], ["F", "2i", 0.4151, 0.6529, 0.5175], ["F", "2i", 0.4787, 0.8609, 0.4067]], "relaxed_in": "r²SCAN+rVV10", "starting_structure": "a measured one from the Crystallography Open Database"}, "ground_state": {"method": "r²SCAN+rVV10", "program": "our DFT code", "energy_above_hull_meV_per_atom": 240, "magnetic_order": "none"}, "notes_on_the_results": {"notes": ["The remaining notes are on the crystal's structure and ground state.", "Its volume ends 9% smaller than in the measured structure from which it began. The calculation leaves out thermal and zero-point expansion.", "In our tests on crystals of molecules, so narrow a gap in r²SCAN+rVV10 was typically 25 to 40% narrower than HSE06's, which may itself be too narrow."]}, "run_times": {"this_property": ["Our DFT code, r²SCAN+rVV10 single point with Bader charges (70 atoms, 60 k-points): 50 s on 16 vCPUs (AMD EPYC)."]}}